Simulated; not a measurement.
{"formula": "SrSc(BO3)2", "space_group": "R-3", "property": "electric field gradients and quadrupole couplings", "method": {"name": "r²SCAN", "program": "dft", "known_error": "In our tests on 74 crystals, none a known magnet or with a U, 83 quadrupole couplings lay typically 10% from the measured ones, but small ones can be far off, and in four salts with nearly degenerate d orbitals Fe's Mössbauer splittings were mostly 1.6 to 3 times too large."}, "notes": ["The gradients are for atoms at rest. Vzz is the tensor's principal value of largest size. A coupling is the size of eQVzz/h, for the isotope's tabulated quadrupole moment Q (Stone, IAEA, INDC(NDS)-0833, 2021).", "The gradients are those of the magnetic state, whose order, uneven filling of the orbitals or slight distortion can give a site a gradient or an asymmetry that the structure's symmetry forbids. Where it makes a site's atoms differ, the largest is given. An NQR line leaves out the hyperfine field of that order, which would split it.", "The remaining notes are on the crystal's structure and ground state.", "r²SCAN can give a metal moments that are too large, or that the real one lacks, and can choose the wrong order."], "caution": "Some of these results are doubtful; see the notes after them.", "values": {"sites": {"Sr": {"Vzz_1e21_V_per_m2": -1.18, "asymmetry": 0.0, "isotope": "87Sr", "quadrupole_coupling_size_MHz": 8.67, "highest_NQR_line_MHz": 1.45}, "Sc": {"Vzz_1e21_V_per_m2": -0.87, "asymmetry": 0.0, "isotope": "45Sc", "quadrupole_coupling_size_MHz": 4.6, "highest_NQR_line_MHz": 0.986}, "B": {"Vzz_1e21_V_per_m2": 2.72, "asymmetry": 0.0, "Vzz_axis": "along c", "isotope": "11B", "quadrupole_coupling_size_MHz": 2.67, "highest_NQR_line_MHz": 1.33}, "O": {"Vzz_1e21_V_per_m2": 2.89, "asymmetry": 0.82, "isotope": "17O", "quadrupole_coupling_size_MHz": 1.79, "highest_NQR_line_MHz": 0.487}}}, "structure": {"cell": {"a": 5.024, "c": 16.76}, "sites": [["Sr", "3a", 0, 0, 0], ["Sc", "3b", 0, 0, 0.5], ["B", "6c", 0, 0, 0.2399], ["O", "18f", 0.0391, 0.4253, 0.9081]], "relaxed_in": "r²SCAN", "starting_structure": "a calculated one from the Alexandria database"}, "ground_state": {"method": "r²SCAN", "program": "dft", "energy_above_hull_meV_per_atom": 101, "magnetic_order": "ferromagnetic", "kind_of_order_is_decided_in_this_method": false}, "notes_on_the_results": {"notes": ["By Löwdin's projections, B's p orbital along the axis of Vzz holds 0.53 electrons, and the two across it 0.64 each on average. These counts move charge from anions to cations, so they compare only between sites with like neighbours, and to about 0.03 electron. In our tests an imbalance of under 0.2 electron followed the gradient poorly.", "At Sr, Sc and O, a coarser mesh of k-points may change the gradient by up to a quarter, or by 0.04 × 10²¹ V/m² where it is small.", "Where the asymmetry is near 1, Vzz's sign and axis say little.", "The remaining notes are on the crystal's structure and ground state.", "The magnetic order is undecided, since a rougher run with opposed spins, which are slight within the atomic spheres, ended near or below parallel spins and wasn't followed up.", "The crystal's carriers and moments are those of holes in its anions' p bands. A functional without exact exchange spreads such holes too far, and so can a hybrid on the same symmetric structure. A real crystal would probably trap them, on single anions or in bonds between two, and not be a magnetic metal."]}, "run_times": {"this_property": ["r²SCAN single point with electric field gradients, 2 runs (10 atoms, spin-polarised): 31 s (1,600 k-points) and 58 s (3,584 k-points) on 16 vCPUs (AMD EPYC).", "r²SCAN single point (10 atoms, 700 k-points, spin-polarised): 23 s on 16 vCPUs (AMD EPYC).", "Together these used 30 vCPU-minutes."]}}